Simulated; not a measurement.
{"formula": "BeGeAsP", "space_group": "Cc", "property": "surface energy and band edges", "of": {"face": "(0 1 0)", "termination": "BeP, with GeAs at 0.15 Å beneath it as cut"}, "method": {"name": "r²SCAN on a slab, with HSE06 for the band edges that are marked so", "program": "dft", "known_error": "In our tests on ten faces, ionisation energies were on average 0.4 eV off in HSE06 and 0.8 in r²SCAN, and up to 1.1 and 1.7 too low (MgO), and seven faces' affinities 0.3 and 0.4 eV off on average, and up to 0.9 and 1.2; the surface energy is untested."}, "notes": ["The band edges are the crystal's own, and leave out the face's states in the gap.", "The cut breaks 5.0 Be–P (2.17 Å) and 5.0 Ge–As (2.42 Å) bonds per nm², for the two new faces together.", "The slab is bare and stoichiometric. A learned potential (PET-OMat) chose its cut and starting positions, from which r²SCAN relaxed it, with its middle held. A reconstruction may have been missed."], "structure": {"cell": {"a": 7.485, "b": 7.485, "c": 6.491, "beta": 125.17}, "sites": [["Be", "4a", 0, 0.1336, 0], ["Ge", "4a", 0.0134, 0.3802, 0.5], ["As", "4a", 0.1179, 0.1106, 0.7502], ["P", "4a", 0.1448, 0.3625, 0.2499]], "relaxed_in": "r²SCAN", "starting_structure": "a calculated one from the Open Quantum Materials Database", "slab": {"atoms": 40, "thickness_A": 18.7, "surface_cell": {"a": 6.49, "b": 6.5, "gamma": 109.6}}}, "values": {"surface_energy_J_per_m2": 1.03, "ionisation_energy_eV": 5.34, "electron_affinity_eV": 4.37, "ionisation_energy_hse06_eV": 5.55, "electron_affinity_hse06_eV": 4.17, "gap_at_face_eV": 0.51, "empty_surface_states_below_conduction_bottom_eV": 0.46, "tensile_surface_stress_averaged_over_directions_N_per_m": 0.6, "outer_atoms_move_out_from_slab_middle_A": {"Be": -0.47, "P": 0.03}}, "ground_state": {"method": "r²SCAN", "program": "dft", "energy_above_hull_meV_per_atom": 3, "magnetic_order": "none"}, "notes_on_the_results": {"notes": ["Another cut of this face gives 1.0 J/m².", "The remaining notes are on the crystal's structure and ground state.", "At its size, the gap in r²SCAN is typically 20 to 40% too narrow, by our tests, and can be under half the real one."]}, "run_times": {"this_property": ["The learned potential PET-OMat, first guess at the structure, which DFT may not use (8 atoms): 9 s on 4 vCPUs (Intel Xeon).", "The learned potential PET-OMat, screening and relaxations of candidate slabs, 3 runs (at most 128 atoms): from 49 s (1 face) to 2.8 min (14 faces) on 16 vCPUs, summing to 4.7 min.", "r²SCAN relaxation in a fixed cell, 2 runs (24 atoms, 16 k-points, cell with vacuum, 4 steps): 95 s to 1.7 min each on 4 vCPUs.", "r²SCAN single point, 4 runs: from 19 s (8 atoms, 225 k-points) to 97 s (24 atoms, 25 k-points, cell with vacuum) on 4 vCPUs, summing to 3.8 min.", "r²SCAN relaxation in a fixed cell, 9 runs (cell with vacuum): from 22 s (24 atoms, 20 k-points, 7 steps) to 1.9 min (80 atoms, 12 k-points, 8 steps) on 16 vCPUs (AMD EPYC), summing to 8.4 min.", "r²SCAN single point, 22 runs: from 12 s (24 atoms, 16 k-points, cell with vacuum) to 4.2 min (80 atoms, 54 k-points, cell with vacuum) on 16 vCPUs, summing to 20 min.", "r²SCAN single point, 4 runs: from 15 s (8 atoms, 252 k-points) to 20 s (8 atoms, 240 k-points) on 4 vCPUs (AMD EPYC), summing to 74 s.", "r²SCAN single point with band energies, 4 runs (cell with vacuum): from 52 s (40 atoms, 25 k-points, bands at 20 k-points) to 2.3 min (80 atoms, 15 k-points, bands at 17 k-points) on 16 vCPUs (AMD EPYC), summing to 5.7 min.", "r²SCAN single point with band energies, 2 runs (8 atoms, bands at 1 k-point): 9 s (5×5×5 k-mesh) and 11 s (128 k-points) on 4 vCPUs (AMD EPYC).", "HSE06 single point with band energies (8 atoms, 5×5×5 k-mesh, bands at 4 k-points): 21 s on 16 vCPUs (AMD EPYC).", "HSE06 single point, 5 runs (cell with vacuum): from 33 s (24 atoms, 9 k-points) to 2.9 min (24 atoms, 16 k-points) on 16 vCPUs, summing to 8.8 min.", "Together these used 13 vCPU-hours.", "These runs were for 6 cuts of its faces together."]}}